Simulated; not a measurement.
{"formula": "Bi3InSe6", "space_group": "Cmc2_1", "property": "effective masses", "method": {"name": "r²SCAN+rVV10 without spin–orbit coupling or phonons, as the bare bands' conductivity masses, averaged over each edge's carriers at 300 K", "program": "The DFT code and BoltzTraP2 26.3.1", "known_error": "Without spin–orbit coupling, masses in compounds of Tl, Pb, Bi, Po or At can be far off, and in our tests on two lead chalcogenides were about four times the measured ones or more."}, "notes": ["A carrier's mass is the harmonic mean over directions.", "The distance to the next band is the least at one k-point, among the states within 0.1 eV of the edge.", "Spin–orbit coupling on its heavy atoms can change the masses markedly.", "Coordinates of k are in the reciprocal axes of the conventional cell.", "The remaining notes are on the crystal's structure and ground state.", "Without spin–orbit coupling, the gap in r²SCAN+rVV10 of a compound of Pb, Bi or Po can be far wider than the real one, as it is in PbTe and Bi₂Te₃.", "With spin–orbit coupling a gap in r²SCAN+rVV10 is usually too narrow, so it needn't be nearer the real one than the gap without."], "caution": "Some of these results are doubtful; see the notes after them.", "values": {"electron_mass_mₑ": 0.35, "electron_masses_by_direction_mₑ": {"along a": 0.18, "along b": 0.38, "along c": 2.9}, "electron_density_of_states_mass_mₑ": 1.4, "effective_density_of_conduction_states_at_300_K_per_cm3": 4.1e+19, "conduction_bottom_at": "zone-boundary point k = (0, 0, 0.5)", "distance_to_the_next_conduction_band_eV": 0.0, "hole_mass_mₑ": 1.8, "hole_masses_by_direction_mₑ": {"along a": 1.1, "along c": 1.9, "along b": 4.7}, "hole_density_of_states_mass_mₑ": 6.4, "effective_density_of_valence_states_at_300_K_per_cm3": 4.1e+20, "valence_top_at": "near k = (0, 0.67, 0)", "distance_to_the_next_valence_band_eV": 0.0}, "structure": {"cell": {"a": 11.509, "b": 14.255, "c": 6.956}, "sites": [["Bi", "4a", 0, 0.0972, 0], ["Bi", "8b", 0.1865, 0.3999, 0.098], ["In", "4a", 0, 0.3011, 0.6267], ["Se", "4a", 0, 0.2769, 0.2638], ["Se", "4a", 0, 0.4642, 0.793], ["Se", "8b", 0.1627, 0.0338, 0.2977], ["Se", "8b", 0.1721, 0.2281, 0.8206]], "relaxed_in": "r²SCAN+rVV10", "starting_structure": "a calculated one from the Alexandria database"}, "ground_state": {"method": "r²SCAN+rVV10", "program": "dft", "energy_above_hull_meV_per_atom": 68, "magnetic_order": "none"}, "notes_on_the_results": {"notes": ["Two bands meet at the conduction bottom, to within 5 meV.", "HSE06 puts the conduction bottom at Γ, so the electrons' masses may differ from these.", "The remaining notes are on the crystal's structure and ground state.", "Another structure of this formula, one from the Materials Project in space group R3m, lies 64 meV per atom below the crystal.", "The ground state's band edges weren't searched for again with spin–orbit coupling, so its gap with that may be too wide."]}, "run_times": {"this_property": ["r²SCAN+rVV10 single point with band energies, 6 runs (20 atoms, 16 k-points): from 16 s (bands at 24 k-points) to 3.1 min (bands at 320 k-points) on 16 vCPUs (AMD EPYC), summing to 11 min.", "r²SCAN+rVV10 single point with band energies (20 atoms, 16 k-points, bands at 2 k-points): 20 s on 4 vCPUs (AMD EPYC).", "BoltzTraP2, band interpolation and Boltzmann transport (20 atoms, 13 bands, 640 irreducible k-points): 17 s on 4 vCPUs (AMD EPYC).", "Together these used 3.0 vCPU-hours."]}}